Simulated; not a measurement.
{"formula": "La3InB", "space_group": "Pm-3m", "property": "electric field gradients and quadrupole couplings", "method": {"name": "r²SCAN", "program": "dft", "known_error": "In our tests on 74 crystals, 83 quadrupole couplings of various elements lay typically 10% from the measured ones, and within 25% four times in five, though small ones can be far off."}, "notes": ["The gradients are for atoms at rest. Vzz is the tensor's principal value of largest size. A coupling is the size of eQVzz/h, for the isotope's tabulated quadrupole moment Q (Stone, IAEA, INDC(NDS)-0833, 2021).", "Spin–orbit coupling is left out, which can move the gradients at and beside In. In our tests it moved some heavy elements' by next to nothing, and Bi's in Bi₂Se₃ by over half."], "structure": {"cell": {"a": 5.348}, "sites": [["La", "3c", 0, 0.5, 0.5], ["In", "1a", 0, 0, 0], ["B", "1b", 0.5, 0.5, 0.5]], "relaxed_in": "r²SCAN", "starting_structure": "a calculated one from the Materials Project"}, "values": {"sites": {"La": {"Vzz_1e21_V_per_m2": -22.8, "asymmetry": 0.0, "Vzz_axis": "along ⟨100⟩ (towards a neighbouring B)", "isotope": "139La", "quadrupole_coupling_size_MHz": 114, "highest_NQR_line_MHz": 24.4}, "In": {"Vzz_1e21_V_per_m2": 0.0}, "B": {"Vzz_1e21_V_per_m2": 0.0}}}, "ground_state": {"method": "r²SCAN", "program": "dft", "energy_above_hull_meV_per_atom": 196, "magnetic_order": "none"}, "notes_on_the_results": {"notes": ["Among the atoms of La, Vzz lies along 3 different directions."]}, "run_times": {"this_property": ["r²SCAN single point with electric field gradients, 2 runs (5 atoms): 10 s (2,916 k-points) and 23 s (1,372 k-points) on 4 vCPUs."]}}